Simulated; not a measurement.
{"formula": "Fe4NiPt5", "space_group": "P4/mmm", "property": "magnetic ground state among collinear orders", "method": {"name": "r²SCAN", "program": "dft", "known_error": "On metals of V to Ni other than oxides and halides in our tests, it told rightly whether a magnet has a net moment or is an antiferromagnet in 82 of 96, made strong magnets' net moments 14% too large on average, and gave moments to 13 of 22 that have no magnetic order. Its competing phases and elements may have used any of our builds. Put on one zero, their energies agreed within 0.13 meV per atom in nine of ten, but about one magnetic run in fifty ended in another state."}, "notes": ["The moments are spins alone, and a site's is that within a sphere whose radius is about 0.4 of its atom's shortest bond.", "A label such as Fe1 counts that element's sites, in the structure's order.", "The values with spin–orbit coupling rest on a further run, with no atom moved and the spins started along c. All the others leave it out.", "Moments that are too large can reverse the polarisation's sign, as they do in iron.", "r²SCAN puts the magnetic metals Cr, Fe and Co too low in energy beside many of their compounds, so one that has been made can seem unstable, most of all where that element is among its competing phases.", "In our tests r²SCAN made most magnetic metals' net moments too large, a few by over half. A weak moment can be several times too large, and even a large one may not be real."], "caution": "Some of these results are doubtful; see the notes after them.", "structure": {"cell": {"a": 2.723, "c": 18.537}, "sites": [["Fe", "2g", 0, 0, 0.1974], ["Fe", "2g", 0, 0, 0.3992], ["Ni", "1a", 0, 0, 0], ["Pt", "1d", 0.5, 0.5, 0.5], ["Pt", "2h", 0.5, 0.5, 0.0973], ["Pt", "2h", 0.5, 0.5, 0.2983]], "relaxed_in": "r²SCAN", "starting_structure": "a calculated one from the Alexandria database"}, "values": {"magnetic_order": "ferromagnetic", "kind_of_order_is_decided_in_this_method": true, "net_moment_μB_per_formula_unit": 15.5, "magnetisation_T": 1.31, "site_moments_μB": {"Fe1": 3.29, "Fe2": 3.28, "Ni": 0.97, "Pt1": 0.4, "Pt2": 0.39, "Pt3": 0.4}, "spin_polarisation_at_fermi_level_percent": -64, "with_spin_orbit": {"sizes_of_spin_moments_μB": {"Fe": 3.28, "Ni": 0.95, "Pt": 0.39}, "net_spin_moment_μB_per_formula_unit": 15.42}, "without_it_on_the_same_k_points": {"sizes_of_spin_moments_μB": {"Fe": 3.29, "Ni": 0.97, "Pt": 0.39}, "net_spin_moment_μB_per_formula_unit": 15.51}, "list_of_orders": [{"order": "parallel spins", "energy_meV_per_magnetic_atom": 0}, {"order": "parallel spins on Fe1 and Fe2 with Ni opposed", "energy_meV_per_magnetic_atom": 8.2}, {"order": "spins opposed in none of the Fe1–Fe1 pairs at 2.72 Å, none of the Fe1–Fe2 pairs at 3.74 Å, all of the Fe2–Fe2 pairs at 3.74 Å and none of the Fe1–Fe1 pairs at 7.32 Å", "energy_meV_per_magnetic_atom": 15.0}, {"order": "spins opposed in all of the Fe1–Fe1 pairs at 2.72 Å, all of the Fe1–Fe2 pairs at 3.74 Å, all of the Fe2–Fe2 pairs at 3.74 Å and none of the Fe1–Fe1 pairs at 7.32 Å", "energy_meV_per_magnetic_atom": 63}]}, "ground_state": {"method": "r²SCAN", "program": "dft", "energy_above_hull_meV_per_atom": 31}, "notes_on_the_results": {"notes": ["By their coarse meshes of k-points, the list's energies can be several meV off.", "The polarisation is averaged over about 0.1 eV, and is negative since it favours the minority spin.", "This is the lowest state found from 27 collinear starts. The list's distances and energies, per Fe or Ni atom, are from rougher runs with fewer k-points, on the structure relaxed from parallel spins. With the two compared states relaxed and with the full k-points, the best other state lies 13.5 meV per Fe or Ni atom higher. The list leaves out further states, from +17.5 up."]}}